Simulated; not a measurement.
{"formula": "Mg2Ir3PtSn4", "space_group": "P-4m2", "property": "optical response and colour of a metal", "method": {"name": "r²SCAN", "program": "dft", "known_error": "In our tests on 21 metals, its reflectance near 633 nm missed the measured one by 4 percentage points in the median, but by 19 to 28 in copper, TiN and AuAl₂, and in an earlier test by 38 in VN."}, "notes": ["The spectrum is that of independent particles, without local fields or spin–orbit coupling. The free electrons' damping isn't calculated, but taken as 0.1 eV. The transitions between bands are smeared by 0.1 eV, and their lifetimes, which would smooth peaks and dips, are left out.", "A reflectance is a flat surface's at normal incidence, and the colour is that of its mirror reflection in daylight. They and ε are means over polarisations. The film is free-standing and has that mean ε, and the sunlight is AM1.5G. The sphere is far smaller than the wavelength, and a value for a range is a mean over photon energy.", "The lowest plasmon is taken as the first energy at which ε₁ rises through zero with an ε₂ under 2, or under 5 if that zero is sharp. The strongest peak of energy loss can lie far higher. Over 8 eV ε₁ often grazes zero, so the plasmon can be many eV wide, and another zero could have counted. Its energy hasn't been tested against measurement."], "values": {"unscreened_plasma_energy_of_free_electrons_eV": 3.8, "least_unscreened_plasma_energy_over_polarisations_eV": 3.17, "polarisation_of_plasmon_and_onset": "across c", "lowest_plasmon_eV": 14.98, "interband_onset_eV": null, "reflectance_percent": {"450 nm": 54, "550 nm": 57, "633 nm": 56, "650 nm": 56}, "permittivity_at_633_nm": {"ε1": -0.88, "ε2": 23}, "interband_ε2": {"0.5 eV": 52, "0.75 eV": 28, "1 eV": 27, "1.25 eV": 25, "1.5 eV": 22, "2 eV": 23, "3 eV": 9.7, "5 eV": 7.3}, "plasmonic_quality_−ε1/ε2_at_633_nm": 0.04, "colour_CIELAB": {"L*": 80, "a*": -1, "b*": 2, "C*": 2}, "sunlight_absorbed_by_an_opaque_piece_percent": 42, "daylight_through_a_10_nm_film_percent": 23, "width_of_hyperbolic_range_eV": 0.0, "absorption_of_a_small_sphere_in_water_um2_per_um3": {"400 to 700 nm": 18, "700 to 1350 nm": 6.0}, "mean_interband_ε2_from_800_to_2500_nm": 28}, "structure": {"cell": {"a": 4.163, "c": 11.781}, "sites": [["Mg", "2g", 0, 0.5, 0.275], ["Pt", "1a", 0, 0, 0], ["Ir", "1b", 0.5, 0.5, 0], ["Ir", "2g", 0, 0.5, 0.6426], ["Sn", "1c", 0.5, 0.5, 0.5], ["Sn", "1d", 0, 0, 0.5], ["Sn", "2g", 0, 0.5, 0.8623]], "relaxed_in": "r²SCAN", "starting_structure": "a guess, made by putting other elements into a known structure and scaling its cell"}, "ground_state": {"method": "r²SCAN", "program": "dft", "energy_above_hull_meV_per_atom": 258, "magnetic_order": "none"}, "notes_on_the_results": {"notes": ["The free electrons' plasma energy is 3.80 eV (4.1 across c and 3.2 along c). The plasmon is given for light polarised across c, where the crystal conducts best. That polarisation's ε₁ first rises through zero at 1.30 eV, but with an ε₂ of 19 that is too damped to count as a plasmon. The lowest zero that is sharp, or has little loss, is the plasmon at 14.98 eV.", "For light polarised across c, the ε₂ of the transitions between bands is already over 1 at 0.3 eV, the lowest energy that is looked at, so no onset is given. A clear window, in which it stays under 1 just above the plasmon, is looked for only where the plasmon lies under 5 eV.", "At 633 nm, by axis, ε is −1.4 + 19i across c and 0.17 + 31i along c. Depending on the polarisation, it reflects 54% across c and 61% along c, a contrast of 6 points by the unrounded values.", "The absorption of a small sphere of it in water has no strong, clear peak between 0.5 and 5 eV, but rises to 53 μm² per μm³ by 5 eV. The sphere's plasmon needs ε₁ near −3.5 and a small ε₂.", "From 3.37 eV to 4.56 eV, ε₁ is negative for one polarisation and positive for another, and that is the widest of several such stretches. But to count as hyperbolic it has to be larger in size than ε₂ in both, and no such range is 0.05 eV wide. Within that stretch it comes nearest at 3.67 eV, where ε is 1.3 + 7.8i across c and −1.4 + 8.2i along c."]}, "run_times": {"this_property": ["r²SCAN single point with independent-particle optics (10 atoms, 288 k-points, 155 bands, k·p interpolation between the k-points): 3.2 min on 4 vCPUs (AMD EPYC)."]}}